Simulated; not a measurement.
{"formula": "Ca2AgZn3Al4", "space_group": "P-4m2", "property": "Bader charges", "method": {"name": "r²SCAN, with Bader's analysis of the density", "program": "our DFT code", "known_error": "In our tests on over 100 crystals, our DFT code's and VASP's mean charges of an element differed by 0.01 e in the median, and by about 0.3 e at most, in perchlorates, where our DFT code's match a calculation with all the electrons."}, "notes": ["Sites are numbered by element in the order of the structure's list, and are given only where an element's atoms differ by 0.05 e or more.", "A Bader charge is not an oxidation state: in a salt it's usually smaller, and in an alloy it also counts how the atoms share the space.", "Our own script averages the atoms' charges, and gives any maximum of the density on a bond between two like atoms of a non-metal or metalloid to those atoms.", "Electrons between the atoms, as in an electride, count as an atom's unless the density has a maximum there."], "values": {"mean_charges_e": {"Ca": 1.38, "Ag": -1.41, "Zn": -1.41, "Al": 0.72}, "charges_of_unlike_sites_e": {"Zn1": -0.78, "Zn2": -1.72, "Al1": 0.68, "Al2": 0.68, "Al3": 0.76}, "mean_basin_volumes_Å3": {"Ca": 14.6, "Ag": 27.1, "Zn": 25.6, "Al": 15.6}}, "structure": {"cell": {"a": 4.202, "c": 11.061}, "sites": [["Ca", "2g", 0, 0.5, 0.2517], ["Ag", "1a", 0, 0, 0], ["Zn", "1b", 0.5, 0.5, 0], ["Zn", "2g", 0, 0.5, 0.6378], ["Al", "1c", 0.5, 0.5, 0.5], ["Al", "1d", 0, 0, 0.5], ["Al", "2g", 0, 0.5, 0.864]], "relaxed_in": "r²SCAN", "starting_structure": "a calculated one from the Alexandria database"}, "ground_state": {"method": "r²SCAN", "program": "our DFT code", "energy_above_hull_meV_per_atom": 49, "magnetic_order": "none"}, "run_times": {"this_property": ["Our DFT code, r²SCAN single point with Bader charges (10 atoms, 432 k-points): 30 s on 4 vCPUs (AMD EPYC)."]}}